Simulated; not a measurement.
{"formula": "La2Pt8As", "space_group": "Amm2", "property": "relaxed structure and formation energy", "method": {"name": "r²SCAN", "program": "our DFT code", "known_error": "On alloys and other crystals with few anions or none in our tests, it missed measured formation enthalpies by 0.05 eV per atom and volumes by 1.5% on average. Its competing phases and elements may have used any of our builds. Put on one zero, their energies agreed within 0.13 meV per atom in nine of ten, but about one magnetic run in fifty ended in another state."}, "notes": ["A learned potential took the relaxation's first steps, and DFT finished it. No distortion of lower symmetry was looked for, except any that an order of spins or orbitals brings, so the crystal may be unstable against one.", "The values with spin–orbit coupling rest on a further run, with no atom moved. All the others leave it out. In our tests on six compounds, our DFT code and VASP differed by 0.01 eV per atom on average in the coupling's effect on the formation energy.", "The hull is built from a list of measured and predicted phases of these elements, in the same method. Most of those were relaxed by a learned potential and then loosely by DFT, which in a few left the potential's cell as it was.", "In our tests the cohesive energies of 22 transition metals missed by 0.4 eV per atom on average, and a compound carries its elements' errors in proportion.", "The states at the Fermi level are averaged over about 0.1 eV.", "A label such as Pt1 counts that element's sites, in the structure's order.", "The formation energy is relative to double hcp La, fcc Pt and black As (not its usual form).", "Our list of phases has no other structure of this formula, so none was compared."], "structure": {"cell": {"a": 4.289, "b": 17.724, "c": 5.511}, "sites": [["La", "4d", 0, 0.1253, 0], ["Pt", "2a", 0, 0, 0.487], ["Pt", "2b", 0.5, 0, 0.149], ["Pt", "4d", 0, 0.2024, 0.4951], ["Pt", "4e", 0.5, 0.1132, 0.4922], ["Pt", "4e", 0.5, 0.2484, 0.24], ["As", "2b", 0.5, 0, 0.7282]], "relaxed_in": "r²SCAN", "before_relaxation": {"source": "a calculated one, made by putting other elements into a structure from the Materials Project or the Crystallography Open Database and relaxing it with the learned potential PET-OMat", "space_group": "Amm2", "cell": {"a": 4.315, "b": 17.845, "c": 5.535}, "sites": [["La", "4d", 0, 0.1252, 0], ["Pt", "2a", 0, 0, 0.4875], ["Pt", "2b", 0.5, 0, 0.1534], ["Pt", "4d", 0, 0.2025, 0.496], ["Pt", "4e", 0.5, 0.1132, 0.4922], ["Pt", "4e", 0.5, 0.2485, 0.2411], ["As", "2b", 0.5, 0, 0.7318]]}}, "values": {"formation_energy_eV_per_atom": -0.944, "energy_above_hull_meV_per_atom": 0, "cohesive_energy_eV_per_atom": 6.05, "band_gap_eV": 0.0, "states_at_fermi_level_per_eV_per_atom": 0.41, "unenhanced_sommerfeld_coefficient_mJ_per_K2_per_mol_of_atoms": 0.96, "density_g_per_cm3": 15.17, "volume_Å3_per_atom": 19.04, "magnetic_order": "none", "formation_energy_with_spin_orbit_eV_per_atom": -0.91, "band_gap_with_spin_orbit_eV": 0.0, "states_at_fermi_level_with_spin_orbit_per_eV_per_atom": 0.42, "dimensions_of_bonding": 3, "is_polar": true, "nearest_neighbours_Å": {"Pt–As": 2.32, "Pt–Pt": 2.66, "La–Pt": 3.05}, "neighbours": {"La": "15 Pt at 3.05 to 3.59 Å and 2 As at 3.43 Å", "Pt1": "2 As at 2.52 Å (116° apart), 6 Pt (2 at 2.84 and 4 at 2.94 Å) and 4 La (2 at 3.48 and 2 at 3.59 Å) [2 more Pt at 3.59 Å]", "Pt2": "1 As at 2.32 Å, 4 Pt (2 at 2.76 and 2 at 2.84 Å) and 4 La at 3.19 Å", "Pt3": "8 Pt (6 at 2.66 to 2.69 and 2 at 3.23 Å) and 3 La (2 at 3.05 and 1 at 3.10 Å)", "Pt4": "1 As at 2.39 Å, 7 Pt at 2.66 to 2.94 Å and 4 La (2 at 3.46 and 2 at 3.53 Å)", "Pt5": "8 Pt at 2.68 to 2.81 Å and 4 La (2 at 3.33 and 2 at 3.42 Å) [icosahedron]", "As": "5 Pt (1 at 2.32, 2 at 2.39 and 2 at 2.52 Å) and 4 La at 3.43 Å"}, "lowest_mixture_of_other_formulas": [{"formula": "LaPt5", "space_group": "P6/mmm", "share_of_atoms": 0.788, "formation_energy_eV_per_atom": -0.83, "structure_is_from": "the Materials Project"}, {"formula": "LaPtAs", "space_group": "P6_3/mmc", "share_of_atoms": 0.151, "formation_energy_eV_per_atom": -1.473, "structure_is_by_analogy": true}, {"formula": "PtAs2", "space_group": "Pa-3", "share_of_atoms": 0.061, "formation_energy_eV_per_atom": -0.592, "structure_is_from": "the Materials Project"}], "energy_above_that_mixture_meV_per_atom": -31}, "notes_on_the_results": {"notes": ["The relaxed crystal is itself among the listed phases, one built by analogy with a form of Pr₂Pt₈As.", "No lower state came from starting with parallel spins."]}, "run_times": {"relaxation_and_ground_state": ["The learned potential PET-MAD, first guess at the structure, which DFT may not use (11 atoms): 14 s on 4 vCPUs (AMD EPYC).", "Our DFT code, r²SCAN single point, 5 runs (11 atoms): from 19 s (168 k-points, light settings) to 49 s (432 k-points) on 4 vCPUs (AMD EPYC), summing to 2.6 min.", "Our DFT code, r²SCAN relaxation, 2 runs (11 atoms): 19 s (224 k-points, 5 steps) and 23 s (432 k-points, 4 steps) on 16 vCPUs (AMD EPYC).", "Our DFT code, r²SCAN single point with band energies (11 atoms, 240 k-points, bands at 182 k-points): 24 s on 16 vCPUs (AMD EPYC).", "Our DFT code, r²SCAN single point with density of states (11 atoms, 96 k-points, 768-point k-mesh for the density of states): 17 s on 16 vCPUs (AMD EPYC).", "Our DFT code, r²SCAN+SOC single point with density of states (11 atoms, 96 k-points, 768-point k-mesh for the density of states): 45 s on 16 vCPUs (AMD EPYC).", "Together these used 46 vCPU-minutes."]}}